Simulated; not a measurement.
{"formula": "Co5PtAl6", "space_group": "Cmmm", "property": "Bader charges", "method": {"name": "r²SCAN, with Bader's analysis of the density", "program": "our DFT code", "known_error": "In our tests on over 100 crystals, our DFT code's and VASP's mean charges of an element differed by 0.01 e in the median, and by about 0.3 e at most, in perchlorates, where our DFT code's match a calculation with all the electrons."}, "notes": ["Sites are numbered by element in the order of the structure's list, and are given only where an element's atoms differ by 0.05 e or more.", "A Bader charge is not an oxidation state: in a salt it's usually smaller, and in an alloy it also counts how the atoms share the space.", "Our own script averages the atoms' charges, and gives any maximum of the density on a bond between two like atoms of a non-metal or metalloid to those atoms.", "Electrons between the atoms, as in an electride, count as an atom's unless the density has a maximum there.", "The values leave out spin–orbit coupling.", "The remaining notes are on the crystal's structure and ground state.", "r²SCAN puts the magnetic metals Cr, Fe and Co too low in energy beside many of their compounds, so one that has been made can seem unstable, most of all where that element is among its competing phases.", "r²SCAN can give a metal moments that are too large, or that the real one lacks, and can choose the wrong order."], "values": {"mean_charges_e": {"Co": -1.8, "Pt": -3.05, "Al": 2.01}, "charges_of_unlike_sites_e": {"Co1": -1.52, "Co2": -2.25, "Co3": -1.49, "Al1": 2.06, "Al2": 1.99}, "mean_basin_volumes_Å3": {"Co": 17.5, "Pt": 25.2, "Al": 5.2}}, "structure": {"cell": {"a": 4.1, "b": 12.299, "c": 5.703}, "sites": [["Co", "2a", 0, 0, 0], ["Co", "4i", 0, 0.334, 0], ["Co", "4j", 0, 0.3347, 0.5], ["Pt", "2d", 0, 0, 0.5], ["Al", "4l", 0, 0.5, 0.236], ["Al", "8n", 0, 0.1716, 0.2436]], "relaxed_in": "r²SCAN", "starting_structure": "a calculated one from the Alexandria database"}, "ground_state": {"method": "r²SCAN", "program": "our DFT code", "energy_above_hull_meV_per_atom": 6, "magnetic_order": "ferrimagnetic"}, "run_times": {"this_property": ["Our DFT code, r²SCAN single point with Bader charges (12 atoms, 576 k-points, spin-polarised): 53 s on 16 vCPUs (AMD EPYC)."]}}